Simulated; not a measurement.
{"formula": "Nb2O2(SO4)3", "space_group": "Pna2_1", "property": "a calculation that gave no result", "of": {"calculation": "a switching path"}, "method": {"name": "a switching path, for the crystal as relaxed in r²SCAN", "program": "The DFT code for the ground state"}, "notes": ["The remaining notes are on the crystal's structure and ground state.", "In a wide-gap oxide of Ti, V, Nb, Ta, Mo or W, the gap in r²SCAN is typically 0 to 15% below the measured edge of absorption, by our tests."], "caution": "Some of these results are doubtful; see the notes after them.", "structure": {"cell": {"a": 9.964, "b": 11.889, "c": 8.686}, "sites": [["Nb", "4a", 0.0646, 0.1242, 0], ["Nb", "4a", 0.1193, 0.6205, 0.0459], ["S", "4a", 0.0542, 0.1392, 0.4323], ["S", "4a", 0.1675, 0.496, 0.6546], ["S", "4a", 0.2413, 0.3562, 0.1101], ["O", "4a", 0.0074, 0.0389, 0.5185], ["O", "4a", 0.0386, 0.7667, 0.9661], ["O", "4a", 0.0533, 0.4615, 0.5463], ["O", "4a", 0.0581, 0.1161, 0.2694], ["O", "4a", 0.0691, 0.1312, 0.8069], ["O", "4a", 0.1141, 0.5739, 0.7689], ["O", "4a", 0.1234, 0.6497, 0.2348], ["O", "4a", 0.1282, 0.8218, 0.5386], ["O", "4a", 0.137, 0.281, 0.0421], ["O", "4a", 0.1869, 0.1733, 0.4917], ["O", "4a", 0.2121, 0.4693, 0.0445], ["O", "4a", 0.2368, 0.3996, 0.7109], ["O", "4a", 0.2425, 0.3546, 0.2736], ["O", "4a", 0.2459, 0.0627, 0.0427]], "relaxed_in": "r²SCAN", "starting_structure": "a measured one from the Crystallography Open Database"}, "ground_state": {"method": "r²SCAN", "program": "dft", "energy_above_hull_meV_per_atom": 0, "magnetic_order": "none"}, "notes_on_the_results": {"notes": ["Those differ slightly, which adds to the error of any difference between the runs, and can by itself fail a check.", "The polarisation would be the change from a reference, a non-polar structure halfway to the reversed crystal, and each near one that DFT was given couldn't be relaxed, or changed too far as it relaxed. The search went on to far references, which take a large shear, or a shift of over 1.2 Å for some atom or 0.56 Å as a root mean square. A far one, in space group P2/c, lies 439 meV per atom above the crystal. It gives no polarisation, since on the way to it the gap closes, or falls under 0.15 eV, in r²SCAN (whose gaps are usually too narrow). Of three far references that were found, DFT was given only the one that a learned potential, PET-OMat, chose after relaxing each itself. No value here is the potential's."]}, "run_times": {"this_calculation": ["r²SCAN relaxation, 4 runs (76 atoms): from 23 s (8 k-points, 2 steps) to 2.5 min (12 k-points, 29 steps) on 16 vCPUs (AMD EPYC), summing to 5.8 min.", "r²SCAN single point, 2 runs (76 atoms): 36 s (32 k-points) and 49 s (40 k-points) on 16 vCPUs (AMD EPYC).", "The learned potential PET-OMat, screening of polarisation-switching paths (76 atoms, 3 paths): 2.4 min on 4 vCPUs (AMD EPYC).", "r²SCAN single point with band energies, 2 runs (76 atoms, 24 k-points): 78 s (bands at 44 k-points) and 95 s (bands at 74 k-points) on 16 vCPUs (AMD EPYC).", "r²SCAN single point with Berry-phase polarisation, 5 runs (76 atoms, 36 k-points): 37 to 55 s each on 16 vCPUs (AMD EPYC), summing to 3.9 min.", "r²SCAN single point with Berry-phase polarisation (76 atoms, 36 k-points): 11 min on 16 vCPUs (AMD EPYC).", "r²SCAN single point with Berry-phase polarisation, stopped by an error, 2 runs (76 atoms, 36 k-points): 2.9 to 3.6 min each on 16 vCPUs (AMD EPYC).", "Together these used 8.7 vCPU-hours."]}}